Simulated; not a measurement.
{"formula": "Mo5Ge3", "space_group": "P6_3/mcm", "property": "relaxed structure and ground state", "method": {"name": "SCAN", "program": "VASP 6.6.1", "in_general": "The crystal is relaxed with density functional theory in VASP, a plane-wave PAW code, using SCAN, a meta-GGA functional, with spin. DFT starts from a learned potential's guess (PET-MAD or PET-OMat) where that lies near the starting structure, and from the starting structure too where the guess goes far. A few collinear magnetic orders are tried wherever a moment survives, and the relaxation keeps the starting symmetry unless such an order lowers it. All this is at 0 K, for perfectly ordered crystals, without zero-point energy, spin–orbit coupling, a Hubbard U or long-range dispersion forces. VASP gives the energies, forces and stresses, and our own optimiser moves the atoms and the cell, with the stress corrected for the finite cutoff."}, "values": {"volume_Å3_per_atom": 15.02, "density_g_per_cm3": 9.64, "formation_energy_eV_per_atom": -0.036, "band_gap_eV": 0.0, "magnetic_order": "ferromagnetic", "net_spin_moment_μB_per_formula_unit": 0.59, "largest_atomic_spin_moment_μB": 0.13}, "structure": {"cell": {"a": 7.377, "c": 5.099}, "sites": [["Mo", "4d", "1/3", "2/3", 0], ["Mo", "6g", 0.2309, 0, 0.25], ["Ge", "6g", 0.6055, 0, 0.25]], "relaxed_in": "SCAN", "starting_structure": "a calculated one from the Materials Project", "before_relaxation": {"space_group": "P6_3/mcm", "cell": {"a": 7.478, "c": 5.129}, "sites": [["Mo", "4d", "1/3", "2/3", 0], ["Mo", "6g", 0.2328, 0, 0.25], ["Ge", "6g", 0.6074, 0, 0.25]]}}, "notes_on_the_results": {"notes": ["Relaxed Mo₅Ge₃: space group P6_3/mcm, 16 atoms in the primitive cell, 15.02 Å³ per atom, 9.64 g/cm³", "Neighbours: Mo1 has 8 Mo (2 at 2.55 and 6 at 3.18 Å) and 6 Ge at 2.60 Å. Mo2 has 5 Ge (2 at 2.53, 1 at 2.76 and 2 at 2.82 Å) and 10 Mo (2 at 2.95, 4 at 3.07 and 4 at 3.18 Å). Ge has 9 Mo at 2.53 to 2.82 Å and 2 Ge at 2.99 Å.", "Formation energy: −0.036 eV per atom, from bcc Mo (space group Im-3m) and Ge (space group Fd-3m).", "Magnetism: undecided, since the lowest states are too close to rank with confidence. One has no moments, and the results here are for another, which is ferromagnetic, with a net moment of 0.59 μB per formula unit (μ₀M = 0.057 T). The moments within atomic spheres, whose radii are about 0.4 of each atom's shortest bond and so grow with it, are Mo2 0.13 μB. DFT often gives a metal weak moments that the real one lacks, so these may not be real.", "This is the lowest state found from eight collinear starts. With each relaxed and with the full k-points, the best other state, which has no moments, lies 0.6 meV per magnetic atom higher. The atoms that count as magnetic here are 3/5 of the Mo.", "Band gap (SCAN): none, so it is a metal. The density of states at the Fermi level, averaged over about 0.1 eV, is 0.84 per eV per atom. Its spin polarisation is 18%, in favour of the majority spin."]}, "run_times": {"this_calculation": ["The learned potential PET-MAD, first guess at the structure, which DFT may not use (16 atoms): 16 s on 4 vCPUs (Intel Xeon).", "VASP, SCAN single point, 4 runs (16 atoms, light settings): from 4.8 min (150 k-points) to 20 min (150 k-points, spin-polarised) on 4 vCPUs (AMD EPYC), summing to 59 min.", "VASP, SCAN single point, 7 runs (16 atoms): from 6.9 min to 20 min (both of those: 150 k-points, spin-polarised, light settings) on 16 vCPUs, summing to 92 min.", "The learned potential PET-OMat, finite-difference Hessian to precondition DFT's relaxation, 2 runs (16 atoms): 8 to 11 s each on 4 vCPUs (Intel Xeon).", "VASP, SCAN relaxation, 2 runs (16 atoms, 3 steps): 11 min (96 k-points) and 58 min (288 k-points, spin-polarised) on 16 vCPUs.", "VASP, SCAN single point with band energies (16 atoms, 288 k-points, bands at 72 k-points, spin-polarised): 34 min on 16 vCPUs (AMD EPYC).", "Together these used 56 vCPU-hours."]}}